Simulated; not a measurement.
{"formula": "BaPt6Sb4", "space_group": "I-42m", "property": "electric field gradients and quadrupole couplings", "method": {"name": "r²SCAN", "program": "dft", "known_error": "These runs use's own PAW data, which differ from the ground state's."}, "notes": ["The gradients are for atoms at rest. Vzz is the tensor's principal value of largest size. A coupling is the size of eQVzz/h, for the isotope's tabulated quadrupole moment Q (Stone, IAEA, INDC(NDS)-0833, 2021). A site's number counts its element's sites in the structure's order.", "Spin–orbit coupling is left out, which can move the gradients at and beside Pt and Sb. In our tests it moved some heavy elements' by next to nothing, and Bi's in Bi₂Se₃ by over half."], "caution": "Some of these results are doubtful; see the notes after them.", "values": {"sites": {"Ba": {"Vzz_1e21_V_per_m2": 15.7, "asymmetry": 0.0, "isotope": "137Ba", "quadrupole_coupling_size_MHz": 89.4, "highest_NQR_line_MHz": 44.7}, "Pt1": {"Vzz_1e21_V_per_m2": -7.25, "asymmetry": 0.02, "Vzz_axis": "at right angles to c"}, "Pt2": {"Vzz_1e21_V_per_m2": -9.31, "asymmetry": 0.96, "Vzz_axis": "at right angles to c"}, "Sb": {"Vzz_1e21_V_per_m2": -13.1, "asymmetry": 0.63, "isotope": "121Sb", "quadrupole_coupling_size_MHz": 172, "highest_NQR_line_MHz": 48.3}}}, "structure": {"cell": {"a": 7.017, "c": 9.811}, "sites": [["Ba", "2a", 0, 0, 0], ["Pt", "4c", 0, 0.5, 0], ["Pt", "8i", 0.1627, 0.1627, 0.3849], ["Sb", "8i", 0.2059, 0.2059, 0.6583]], "relaxed_in": "r²SCAN", "starting_structure": "a calculated one from the Alexandria database"}, "ground_state": {"method": "r²SCAN", "program": "dft", "energy_above_hull_meV_per_atom": 106, "magnetic_order": "none"}, "notes_on_the_results": {"notes": ["By Löwdin's projections in the DFT code, Pt1's d orbitals hold 9.14 electrons, and dxy + dx²−y² − (dxz + dyz)/2 − dz² is +0.16, with z along the axis of Vzz; Pt2's d orbitals hold 9.08 electrons, and dxy + dx²−y² − (dxz + dyz)/2 − dz² is +0.02, with z along the axis of Vzz. These counts move charge from anions to cations, so they compare only between sites with like neighbours, and to about 0.03 electron. A positive imbalance makes Vzz more positive, but uneven p orbitals, which aren't counted, often outweigh it.", "The gradient at Pt1 and Pt2 is what is left of large parts that cancel.", "At Ba and Sb, a coarser mesh of k-points may change the gradient by up to a quarter, or by 0.04 × 10²¹ V/m² where it is small.", "We haven't compared a gradient at Pt1 and Pt2 with measurement, so the known error doesn't cover it.", "Where the asymmetry is near 1, Vzz's sign and axis say little."]}, "run_times": {"this_property": ["r²SCAN single point with electric field gradients (11 atoms, 9×9×9 k-mesh): 74 s on 4 vCPUs (Intel Xeon).", "r²SCAN single point with electric field gradients on a coarser k-mesh as a check (11 atoms, 7×7×7 k-mesh): 30 s on 4 vCPUs (Intel Xeon).", "r²SCAN single point (11 atoms, 7×7×7 k-mesh): 78 s on 4 vCPUs (Intel Xeon).", "Together these used 12 vCPU-minutes."]}}